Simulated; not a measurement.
{"title": "A matched pair for the selective deposition of Ru: Ru(acac)₂(CO)₂, with aniline as the inhibitor, on Cu(111) and on SiOCH", "precursor": "Ru(acac)₂(CO)₂ [bis(acetylacetonato)dicarbonylruthenium]", "inhibitor": "aniline", "co-reactant": "H₂ [hydrogen]", "series": ["Selective deposition: each precursor, after aniline, on two surfaces. The first is bare Cu(111), and the second is methylated amorphous SiO₂ (a model of SiOCH), with 2.8 Si–CH₃ and 1.4 OH per nm²", "Selective deposition: Ru(acac)₂(CO)₂ [bis(acetylacetonato)dicarbonylruthenium], after each inhibitor, on two surfaces. The first is bare Cu(111), and the second is methylated amorphous SiO₂ (a model of SiOCH), with 2.8 Si–CH₃ and 1.4 OH per nm²"], "method": "Plane-wave PAW DFT, on periodic slabs. Learned potentials quenched any glass and proposed the poses and paths, and r²SCAN+rVV10 refined the lowest, so it gives the structures, bond lengths and charges. The other functionals' energies are single points on those structures, with hybrids only where the slab has a gap. A lower pose or path may exist, and only a few sorts of first reaction were searched. On a layer those were up to three sorts at what is left of the surface, and one attack on the inhibitor.", "known_errors": "Such calculations failed our test of whether they predict a measured selectivity. A kinetic rule, which we fixed beforehand, turned their energies into a call of growth on one surface, on the other, or with no selectivity. It was right for 22 of 50 published cases (44%), where always saying “no selectivity” is right for 25. Of the 25 selective cases it got 6 and had 3 backwards, and it called 9 of the other 25 selective. Where all the functionals agreed it was right for 19 of 38. On 24 further cases it got 11, as does that same guess. This tests the slabs, the energies and that rule together, and says nothing of any one energy's accuracy. The simpler comparisons of rates that are given here weren't tested themselves, and neither they nor the methods' agreement should be read as a forecast of whether or where a film grows. Each surface is one small, ideal patch, which is taken to stay as it is. A rate is that of the most reactive site that was found, however scarce, so a face with few such sites can seem as reactive as one with many. Steps, grain boundaries, dirt, later reactions, the precursor's decomposition in the gas and the growth of nuclei are left out, so a ratio of first steps' rates isn't a film's selectivity. This method's transition states missed our check against measurements: r²SCAN+rVV10 put 18 of 19, mostly of small molecules on silicon and metals, lower against the gas than experiments do, and was off by 0.38 eV on average (76% of their mean size, or 3.7 decades in a rate at 250 °C), and rev-vdW-DF2 by 0.30 eV (59%). A second check judged r²SCAN+rVV10's mean errors by pass marks that we fixed beforehand. Its measurements are mostly of small molecules, and its desorptions mostly of weakly bound ones, near 200 K. The 55 free-energy barriers to desorption from metals were 22% off, mostly too high, which passes, but is no better than guessing one value for all (rev-vdW-DF2 was 30% off, mostly too low, and misses). Without Au and Ag r²SCAN+rVV10's error is 32%, which would miss. The 31 on bare oxides and graphite were 18% off, which passes (rev-vdW-DF2 was 29% off, and misses). The 20 prefactors of desorption were 1.5 decades off, mostly too high, which only just passes, but is no better than guessing one value for all. The 16 free-energy barriers to a first reaction on metals were 26% off, mostly too low, which misses (rev-vdW-DF2 was 26% off, mostly too low, and misses). The 14 free-energy barriers to a layer's decomposition on metals were 51% off, mostly too high, which misses, and is no better than guessing one value for all (rev-vdW-DF2 was 50% off, and misses). The worst was four times too high, in a perfect layer that left its fragments no free site, and 3 more layers gave no value. The 10 chances that a precursor reacts at a collision were 4.2 decades off, too high in 8, which misses, and is no better than guessing one value for all (rev-vdW-DF2 was 4.0 decades off, too high in 8, and misses). About half of those references are our estimates from the dose that saturates a face, whereas the calculation is for its best site. The 12 chances that H₂ or CH₄ reacts at a collision with a metal were 1.6 decades off, too high in 12, which passes (rev-vdW-DF2 was 1.0 decades off, too high in 10, and passes). The 43 full layers' densities were 27% off, which misses. On metals the outcome was right for 42 of 43 molecules that react on heating, and 18 of 27 that leave whole, which misses. Another 5 of its slowest cases hadn't ended. No rate was checked for a precursor of Mo, Ru or Hf, on a native oxide, or for any precursor on a layer. The SiOCH slab may not be in its lowest form. ", "definitions": "Energies are electronic ones, in eV, with no zero-point term. A binding energy, a top and a reaction energy count from the surface and the molecule apart, and are negative where they lie lower. A reaction's top is its highest saddle, or what stands in for one, and its products may lie higher still. Its barrier is that top above the whole molecule's bound state, as it's given. No barrier was searched between that state and the gas or a path's start, so the desorption barrier is taken as the binding's size. A reaction's values are those of the site where its path was followed, and its product may lie lower at another. A table of the fastest reaction's rates takes each method's own fastest at each temperature. But on a layer each reaction's way in from the gas was followed too, and gives the top where it's the harder step. A layer's loss counts from the intact layer, with any co-reactant apart. It's that of one of the better-held molecules, so a weaker one may go sooner, and the last ones later. A method that has no value for it is given r²SCAN+rVV10's in the fates. Those and the uptakes are a freshly dosed layer's, before any co-reactant. A star marks what is bound to the surface, and ·H a molecule or ligand that has taken up a hydrogen.", "rates": {"about": "Rates are by transition-state theory, from each named method's energies on r²SCAN+rVV10's structures, with a value for each temperature. The spread is the range of the methods' logarithms. rev-vdW-DF2 and optB88-vdW are close kin, so their agreement shows little. Gases are ideal, with their translation, rigid rotation, symmetry number and spin. Calculated vibrations are r²SCAN+rVV10's harmonic ones, of the whole molecule and of the surface's light atoms that it engages. A small imaginary one counts as real, and any under 50 cm⁻¹ is raised to that. Estimated vibrations come from a rule of ours, which turns a gas's rigid motions into soft vibrations and is fitted to calculated ones, so their prefactors are only typical ones. On 919 calculated states, most of them outside that fit, it misses the free energy's thermal part by 12% on average (about 13-fold in a rate at 280 °C), and by far more with bulky ligands, so it's shifted to match a like calculated state where there is one. For a bulky precursor that is bonded or reacting on an insulator's layer, that shift instead comes from fits of ours to how tightly its structure is held, made on about 4,000 calculated states. With each face left out in turn, they miss those states' thermal part by 5% on average (about threefold in a rate at 250 °C). They're less sure in the most crowded states, and at a top that is no saddle. On a conductor's layer the same fits are used, and are less sure, since they were made on insulators. They're corrected there by half of their mean miss on the clean face, for that precursor or else for others. Every site is taken to cover 0.2 nm², to match the calculated one, to ignore its neighbours and to trap each molecule that strikes it while it's empty. Desorption follows from that by detailed balance. “At once” marks a constant over kT/h, about 10¹³ s⁻¹, where this theory fails and no spread is given. A reaction's rate is how fast an unreacted site is converted for good, if that were its only reaction. A product can fall back until its by-product leaves, or until a further step uses it up, which is assumed to take a second. Only the time that a site spends unreacted is counted, so a rate can exceed that step's. A layer's group that leaves as a molecule counts as lost only once it's in the gas. An H atom that splits off an arriving molecule on a metal is assumed not to return. The rate includes the wait for a molecule, so it can't exceed the collisions, and methods that all reach that limit may still differ on the barrier. Tunnelling, other conformers and a weakly bound molecule's free gliding are left out, so the spread isn't the whole error. These are single steps on an ideal face, and not rates of growth.", "celsius": [150, 250, 350], "pressures_Pa": {"precursor": 10, "inhibitor": 100, "co-reactant": 100}}, "surfaces": {"Cu(111)": {"is": "bare Cu(111)", "work_function_eV": {"r²SCAN+rVV10": 4.94}}, "SiOCH": {"is": "methylated amorphous SiO₂ (a model of SiOCH), with 2.8 Si–CH₃ and 1.4 OH per nm²", "note": "This is one patch of 1.5 nm² of one glass, whose sites differ from each other and from other patches'. It has strained small rings, and hollows about 5 Å deep. Its methyls are all on top, where a real low-k film also has them inside, and often pores.", "slab's_band_edges_from_the_vacuum_eV": {"r²SCAN+rVV10": {"highest_filled": -7.73, "lowest_empty": -1.43}, "HSE06-D3(BJ)": {"highest_filled": -8.57, "lowest_empty": -1.24}}}}, "precursor_on_the_clean_surfaces": {"Cu(111)": {"doubts": ["Some of these results are doubtful; see the notes after them."], "whole_molecule": {"held_by": "3 bonds between its Ru and the face's Cu and 2 bonds between its O and the face's Cu", "shortest_distances_Å": {"its Ru to the face's Cu": 2.64, "its O to the face's Cu": 2.06}, "its_most_stretched_bond": "Ru–O, by 109%", "bader_charge_of_the_bound_molecule_e": -0.83, "binding_energy_eV": {"r²SCAN+rVV10": -1.9, "rev-vdW-DF2": -1.12, "optB88-vdW": -1.38, "spread": "0.78 eV (41%)"}, "vibrations": "calculated"}, "fastest_reaction_by_r²SCAN+rVV10_at_250_C": {"equation": "Ru(acac)₂(CO)₂ → Ru(acac)(CO)₂* + acac*", "doubts": ["Some of these results are doubtful; see the notes after them."], "sort": "scission of its Ru–acac bond", "lengths_at_its_top_Å": {"Ru–O, parting": 2.86}, "bader_charge_of_the_gas's_atoms_at_its_end_e": -1.14, "reaction_energy_eV": {"r²SCAN+rVV10": -2.13, "rev-vdW-DF2": -1.27, "optB88-vdW": -1.54, "spread": "0.86 eV (40%)"}, "vibrations": "calculated", "log10_prefactor_per_second_at_250_C": 12.6, "notes_on_the_results": {"doubts": ["By r²SCAN+rVV10 at 250 °C its product mostly falls back, so its rate rests on the assumed further step, and would be higher if that is quicker, as when its parts move apart on the metal or one of them desorbs.", "One of its bonds parts where no saddle was located, so its saddle is that of another stage.", "Its reaction energy is that of a lower form of the product, to which no way was calculated."]}}, "other_reactions": [{"equation": "Ru(acac)₂(CO)₂ → C₁₂H₁₃O₆Ru* + H*, by C–H scission", "doubts": ["Its top is the highest structure on the lowest way through all that DFT's search calculated, and may be no true saddle."], "r²SCAN+rVV10": {"reaction_energy_eV": -1.49}}], "notes_on_the_results": {"doubts": ["The bound molecule has a bond far longer than in the gas (Ru–O, by 109%), so it's only loosely called whole. Its binding, and the barriers that count from it, are those of a molecule that has already opened or partly come apart."]}}, "SiOCH": {"cell": "1.45 nm², 109 atoms before the gas, 1×1 k-points and 540 eV", "doubts": ["Some of these results are doubtful; see the notes after them."], "whole_molecule": {"held_by": "1 hydrogen bond between its O and the face's H", "shortest_distances_Å": {"its O to the face's H": 1.87}, "bader_charge_of_the_bound_molecule_e": 0.02, "binding_energy_eV": {"r²SCAN+rVV10": -1.08, "rev-vdW-DF2": -0.96, "optB88-vdW": -1.36, "HSE06-D3(BJ)": -1.18, "ωB97M-V": -1.18, "spread": "0.40 eV (37%)"}, "vibrations": "calculated", "desorption": {"log10_prefactor_per_second_at_250_C": 19.8, "log10_rate_constant_per_second": {"r²SCAN+rVV10": [8.1, 10.4, 11.9], "rev-vdW-DF2": [9.5, 11.5, 12.8], "optB88-vdW": [4.8, 7.7, 9.6], "HSE06-D3(BJ)": [6.9, 9.4, 11.0], "ωB97M-V": [7.0, 9.4, 11.1], "spread": [4.7, 3.8, 3.2]}}}, "fastest_reaction_by_r²SCAN+rVV10_at_250_C": {"equation": "O–H* + Ru(acac)₂(CO)₂ → O–Ru(acac)(CO)₂* + Hacac (one of its paths)", "sort": "exchange of its acac with the face's O–H", "lengths_at_its_top_Å": {"O–H, parting": 1.0, "H–O, forming": 1.51, "Ru–O, forming": 2.65}, "reaction_energy_with_the_by_product_in_the_gas_eV": {"r²SCAN+rVV10": 0.92, "rev-vdW-DF2": 0.84, "optB88-vdW": 0.69, "HSE06-D3(BJ)": 0.62, "ωB97M-V": 0.91, "spread": "0.30 eV (33%)"}, "the_same_with_the_product_settled_to_a_lower_form_which_the_rates_do_not_use_eV": {"r²SCAN+rVV10": 0.8, "rev-vdW-DF2": 0.74, "optB88-vdW": 0.52, "HSE06-D3(BJ)": 0.44, "ωB97M-V": 0.71, "spread": "0.36 eV (45%)"}, "desorption_barrier_of_the_by_product_eV": {"r²SCAN+rVV10": 1.42, "rev-vdW-DF2": 1.21, "optB88-vdW": 1.48, "HSE06-D3(BJ)": 1.22, "ωB97M-V": 1.48, "spread": "0.27 eV (19%)"}, "vibrations": "calculated", "log10_prefactor_per_second_at_250_C": 12.7}, "other_reactions": [{"equation": "O–H* + Ru(acac)₂(CO)₂ → O–Ru(acac)(CO)₂* + Hacac (one of its paths)", "doubts": ["Some of these results are doubtful; see the notes after them."], "r²SCAN+rVV10": {"reaction_energy_with_the_by_product_in_the_gas_eV": 1.14, "the_same_with_the_product_settled_to_a_lower_form_which_the_rates_do_not_use_eV": 0.84}, "notes_on_the_results": {"doubts": ["Its rate has the by-product leave before the product takes its settled form. If the two go together, the reaction may last more readily than its rate says, by up to 2.6 decades in r²SCAN+rVV10 at 250 °C."]}}, {"equation": "Ru(acac)₂(CO)₂ → Ru(acac)₂(CO)* + CO", "r²SCAN+rVV10": {"reaction_energy_with_the_by_product_in_the_gas_eV": 0.68}}], "notes_on_the_results": {"doubts": ["D3's coefficients for Ru switch near these structures, by a step of about 0.10 eV for each such atom, so HSE06-D3(BJ)'s values are less sure."]}}}, "inhibitor_on_the_clean_surfaces": {"Cu(111)": {"cell": "0.88 nm², 64 atoms before the gas, 4×4 k-points and 510 eV", "whole_molecule": {"held_by": "1 bond between its N and the face's Cu", "shortest_distances_Å": {"its N to the face's Cu": 2.21}, "bader_charge_of_the_bound_molecule_e": 0.06, "binding_energy_eV": {"r²SCAN+rVV10": -1.18, "rev-vdW-DF2": -0.86, "optB88-vdW": -0.96, "spread": "0.32 eV (27%)"}, "vibrations": "calculated", "desorption": {"log10_prefactor_per_second_at_250_C": 17.2, "log10_rate_constant_per_second": {"r²SCAN+rVV10": [4.3, 6.8, 8.4], "rev-vdW-DF2": [8.1, 9.8, 11.0], "optB88-vdW": [6.9, 8.9, 10.2], "spread": [3.8, 3.0, 2.6]}}}, "fastest_reaction_by_r²SCAN+rVV10_at_250_C": {"equation": "aniline → NHPh* + H*, by N–H scission", "doubts": ["Some of these results are doubtful; see the notes after them."], "sort": "scission of its N–H bond", "lengths_at_its_top_Å": {"N–H, parting": 1.62}, "bader_charge_of_the_gas's_atoms_at_its_end_e": -0.78, "vibrations": "calculated", "log10_prefactor_per_second_at_250_C": 12.5, "notes_on_the_results": {"doubts": ["By r²SCAN+rVV10 at 250 °C its H could return within a second, so its rate holds only if that H is carried off.", "Its reaction energy is that of a lower form of the product, to which no way was calculated."]}}, "other_reactions": [{"equation": "aniline → C₆H₆N* + H*, by C–H scission"}]}, "SiOCH": {"cell": "1.45 nm², 109 atoms before the gas, 1×1 k-points and 540 eV", "whole_molecule": {"held_by": "1 hydrogen bond between its N and the face's H and 1 hydrogen bond between its H and the face's O", "shortest_distances_Å": {"its N to the face's H": 1.87, "its H to the face's O": 2.24}, "bader_charge_of_the_bound_molecule_e": 0.06, "binding_energy_eV": {"r²SCAN+rVV10": -0.93, "rev-vdW-DF2": -0.91, "optB88-vdW": -1.13, "HSE06-D3(BJ)": -1.05, "ωB97M-V": -0.98, "spread": "0.22 eV (24%)"}, "vibrations": "calculated", "desorption": {"log10_prefactor_per_second_at_250_C": 17.6, "log10_rate_constant_per_second": {"r²SCAN+rVV10": [7.8, 9.7, 10.9], "rev-vdW-DF2": [8.1, 9.9, 11.1], "optB88-vdW": [5.4, 7.8, 9.3], "HSE06-D3(BJ)": [6.3, 8.5, 9.9], "ωB97M-V": [7.2, 9.2, 10.5], "spread": [2.7, 2.1, 1.8]}}}, "fastest_reaction_by_r²SCAN+rVV10_at_250_C": {"equation": "aniline → NHPh* + H*, by N–H scission, opening one of the face's Si–O bonds", "doubts": ["Some of these results are doubtful; see the notes after them."], "sort": "scission of its N–H bond", "lengths_at_its_top_Å": {"N–H, parting": 1.48, "O–Si, parting": 1.95, "H–O, forming": 1.08, "N–Si, forming": 1.84}, "bader_charge_of_the_gas's_atoms_at_its_end_e": -0.11, "vibrations": "calculated", "log10_prefactor_per_second_at_250_C": 12.2, "notes_on_the_results": {"doubts": ["By r²SCAN+rVV10 at 250 °C its product mostly falls back, so its rate rests on the assumed further step, and would be higher if that is quicker."]}}, "other_reactions": [{"equation": "OH* + aniline → NHPh* + H₂O", "r²SCAN+rVV10": {"reaction_energy_with_the_by_product_in_the_gas_eV": 0.24}}]}}, "inhibitor_layers": {"Cu(111)": {"form": "a layer of C₆H₆N from aniline, held by N–Cu bonds (aniline → C₆H₆N* + ½ H₂)", "height_Å": 6.4, "bonds_to_the_face": {"N–Cu": {"for_each_molecule": 2.0, "mean_Å": 2.04}}, "share_of_the_face_hidden_from_above": 1.0, "widest_opening_from_above_Å": 0.1, "widest_opening_with_one_missing_Å": 1.8, "energy_of_adding_the_first_eV": {"r²SCAN+rVV10": -0.46, "rev-vdW-DF2": -0.1, "optB88-vdW": -0.18, "spread": "0.36 eV (78%)"}, "notes_on_the_results": {"doubts": ["At 200 °C, with the inhibitor at 100 Pa and what it gives off at 0.1 Pa, this layer's free energy is about 1.2 eV a cell above that of the clean face, by r²SCAN+rVV10 and a lone molecule's thermal terms. So it would fill only with more of the inhibitor, or less of that gas."]}}, "SiOCH": {"form": "a layer of C₆H₆N and H from aniline, held by N–Si bonds, in which each molecule has opened one of the face's own bonds (aniline → C₆H₆N* + H*)", "doubts": ["Some of these results are doubtful; see the notes after them."], "height_Å": 5.3, "bonds_to_the_face": {"N–Si": {"for_each_molecule": 1.0, "mean_Å": 1.73}}, "hydrogen_bonds": {"the face's O–H to its N": {"for_each_molecule": 0.2, "mean_Å": 1.81}}, "share_of_the_face_hidden_from_above": 0.88, "widest_opening_from_above_Å": 2.2, "widest_opening_with_one_missing_Å": 3.1, "face's_protons_left_in_the_cell": {"O–H": 8}, "energy_of_adding_the_first_eV": {"r²SCAN+rVV10": -0.95, "rev-vdW-DF2": -0.88, "optB88-vdW": -1.04, "HSE06-D3(BJ)": -1.04, "ωB97M-V": -0.98, "spread": "0.16 eV (17%)"}, "notes_on_the_results": {"doubts": ["By r²SCAN+rVV10 this form wouldn't be taken up in 100 s at 100 Pa and then stay for a second, between 100 and 300 °C, so the layer may not form.", "Its first molecule's energy is -0.95 eV in r²SCAN+rVV10, where the separate calculation of its reactions on the clean face gave -0.54, at another site or in another pose or cell.", "The layer with a hole lies 0.5 eV above the best packing of as many molecules, and one of its face's atoms is 3.3 Å from its place on the clean face. So the hole may be more reactive than a site that was never filled."]}}}, "precursor_on_a_full_layer": {"Cu(111)": {"note": "These take the layer as given, though r²SCAN+rVV10 doesn't show it to stay at 350 °C.", "not_searched": ["The clean face's reaction Ru(acac)₂(CO)₂ → C₁₂H₁₃O₆Ru* + H*, by C–H scission wasn't searched here.", "The products of scission of its Ru–acac bond didn't keep their bonds as DFT relaxed them."], "whole_molecule": {"held_by": "no bond or hydrogen bond, going by distances", "shortest_distances_Å": {"its H to an inhibitor's H": 2.2}, "height_of_its_Ru_above_the_undisturbed_layer's_highest_heavy_atom_Å": 4.4, "bader_charge_of_the_bound_molecule_e": -0.01, "binding_energy_eV": {"r²SCAN+rVV10": -0.53, "rev-vdW-DF2": -0.46, "optB88-vdW": -0.71, "spread": "0.25 eV (47%)"}, "vibrations": "estimated", "desorption": {"log10_rate_constant_per_second": {"r²SCAN+rVV10": ["at once", "at once", "at once"], "rev-vdW-DF2": ["at once", "at once", "at once"], "optB88-vdW": [11.6, 13.0, "at once"]}}}}, "SiOCH": "It wasn't calculated, since this layer isn't shown to stay at any of these temperatures, by any of the methods."}, "precursor_on_a_layer_with_one_molecule_missing": {"Cu(111)": {"note": "These take the layer as given, though r²SCAN+rVV10 doesn't show it to stay at 350 °C.", "not_searched": ["The clean face's reaction Ru(acac)₂(CO)₂ → C₁₂H₁₃O₆Ru* + H*, by C–H scission wasn't searched here."], "whole_molecule": {"held_by": "no bond or hydrogen bond, going by distances", "shortest_distances_Å": {"its O to an inhibitor's H": 2.4}, "height_of_its_Ru_above_the_undisturbed_layer's_highest_heavy_atom_Å": 4.2, "bader_charge_of_the_bound_molecule_e": -0.02, "binding_energy_eV": {"r²SCAN+rVV10": -0.56, "rev-vdW-DF2": -0.51, "optB88-vdW": -0.78, "spread": "0.27 eV (48%)"}, "vibrations": "estimated", "desorption": {"log10_rate_constant_per_second": {"r²SCAN+rVV10": ["at once", "at once", "at once"], "rev-vdW-DF2": ["at once", "at once", "at once"], "optB88-vdW": [10.8, 12.3, "at once"]}}}, "other_reactions": [{"equation": "Ru(acac)₂(CO)₂ → Ru(acac)(CO)₂* + acac*", "doubts": ["Its way in between the inhibitors wasn't followed all the way from the gas, and may have a higher point.", "Some of these results are doubtful; see the notes after them."], "notes_on_the_results": {"doubts": ["At 250 °C its product mostly falls back.", "Its saddle wasn't followed down to the reactants and the products.", "Its product has a CuRuC₁₂H₁₄O₆ with no bond to the face or the layer. Whether that would stay wasn't calculated.", "The search moved inhibitors by up to 2.4 Å across the face, and the energies include that. No barrier to those moves was calculated, so the layer may block more than this shows.", "The search drew one of the face's own Cu atoms 6.1 Å up, and the energies include that. No barrier to that was calculated.", "The search drew one of the face's own Cu atoms 9.0 Å up in the products, and the energies include that. No barrier to that was calculated."]}}]}, "SiOCH": "It wasn't calculated, since this layer isn't shown to stay at any of these temperatures, by any of the methods."}, "comparison": {"about": "These are calculated steps on ideal slabs, and no forecast of whether or where a film grows, even where the methods agree. A rule that we built on such steps called 22 of 50 published cases of selective deposition rightly (44%), where always saying “no selectivity” gets 25. What follows comes from the same states as the rates above. The precursor's uptake is how often an empty site gains it for at least a second. Where the bound molecule stays that long, every collision is assumed to count, less any that a calculated saddle before that state turns back. Otherwise it's the collisions times the chance of its likeliest reaction that leaves its central atom there. It has a range where a product can fall back or carry that atom off, or where the whole molecule, if it ignored its neighbours, would fill most sites but leaves within a second, as the further step that uses that state up takes a second or no time. Where r²SCAN+rVV10 has a by-product leave within that second, its calculated exit is the further step, and gives no range. By our own criterion the inhibitor stays where a lone molecule takes the layer's form within 100 s at 100 Pa, and then can't return to the gas within a second. A form that loses an H to a metal, or an acidic one to a bare metallic nitride's N or a metal's adsorbed O (whose hop to the metal is assumed), stays instead unless it's over 0.2 eV uphill in free energy, with that H adsorbed or gone as H₂ at 0.1 Pa, and always where we lack the H's energy. The layer is then taken to be complete, unless heat removes one of its molecules, or takes one over the top of a scission on a metal (other than a β hydrogen's), within a second, which may only thin it, and the precursor then has no rate. Nor has it where a form that wouldn't last crosses such a top, or loses one of two fragments other than H, sooner than it returns to the gas. Otherwise, where no form stays the surface is taken to be clean, though a few molecules may still break there, and where only another form does, whose layer wasn't calculated, the precursor has no rate. A layer is full by our own cut-off on what a further molecule gains, and a missing molecule's site is as it was before the inhibitor came. Further bonds, cross-links and reactions of a molecule's leftover ligands are left out, and only a few sorts of loss were searched. A form that has given off a by-product is assumed not to return, though on a hydroxylated oxide it might, by taking a neighbouring OH's proton.", "the_inhibitor's_fate": {"Cu(111)": {"note": "These leave out its decomposition, which has no calculated rate.", "r²SCAN+rVV10": ["stays but may not fill its layer", "stays only if its by-product can't return", "doesn't stay"], "rev-vdW-DF2": ["doesn't stay", "doesn't stay", "doesn't stay"], "optB88-vdW": ["doesn't stay", "doesn't stay", "doesn't stay"]}, "SiOCH": {"r²SCAN+rVV10": ["doesn't stay by the paths that were found", "doesn't stay by the paths that were found", "doesn't stay"], "rev-vdW-DF2": ["doesn't stay by the paths that were found", "doesn't stay by the paths that were found", "doesn't stay"], "optB88-vdW": ["doesn't stay by the paths that were found", "doesn't stay by the paths that were found", "doesn't stay"], "HSE06-D3(BJ)": ["doesn't stay by the paths that were found", "doesn't stay by the paths that were found", "doesn't stay"], "ωB97M-V": ["doesn't stay by the paths that were found", "doesn't stay by the paths that were found", "doesn't stay"]}}, "log10_of_the_precursor's_uptake_on_Cu(111)_over_that_on_SiOCH": {"without the inhibitor": {"r²SCAN+rVV10": ["10.5 to 12.1", 10.6, 9.6], "rev-vdW-DF2": ["9.2 to 12.4", "5.4 to 11.4", "3.6 to 10.6"], "optB88-vdW": ["6.2 to 8.9", "4.5 to 7.9", "1.7 to 7.4"], "spread": [4.3, 6.1, 7.9]}}, "at_250_C": {"the inhibitor": "By r²SCAN+rVV10, on Cu(111) the inhibitor stays only if its by-product can't return, and on SiOCH it doesn't stay by the paths that were found. On Cu(111) the layer's form lasts only if the H that it loses is carried off. On Cu(111) the full layer's free energy is about 1.7 eV a cell above that of the clean face, with its by-product at 0.1 Pa, so it may not fill. On Cu(111) no rate is given for the layer's loss by heat or H₂. By rev-vdW-DF2 and optB88-vdW, on Cu(111) it doesn't stay.", "without the inhibitor": "By r²SCAN+rVV10, on Cu(111) the precursor is taken up by reacting (Ru(acac)₂(CO)₂ → Ru(acac)(CO)₂* + acac*), at about 10^4 s⁻¹. On Cu(111) that uptake is an empty site's, but most sites hold the whole molecule, and so react at about 10^3 s⁻¹. On Cu(111) part of that reaction's way has no calculated top, so the rate may be too high. On SiOCH the precursor is taken up by reacting (O–H* + Ru(acac)₂(CO)₂ → O–Ru(acac)(CO)₂* + Hacac (one of its paths)), at about 10^-7 s⁻¹. Its calculated uptake is at least tenfold faster on Cu(111) by all 3 methods."}}, "run_times": {"about": "Measured hours of all the calculations that this pair draws on, most of which other records share. A card is a GPU.", "programs": ["dft", "dft", "PET-MAD-S 1.6.0", "dft-python", "simple-dftd3 1.7"], "r²SCAN+rVV10": {"core_hours": 3443.93}, "rev-vdW-DF2": {"core_hours": 285.36}, "optB88-vdW": {"core_hours": 260.79}, "HSE06-D3(BJ)": {"core_hours": 26.14, "card_hours": 0.08}, "ωB97M-V": {"core_hours": 126.75, "card_hours": 0.16}, "searches, and other runs": {"core_hours": 1064.73, "card_hours": 0.27}}}